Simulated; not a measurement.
{"formula": "CrMn3Pt12", "space_group": "P4/mmm", "property": "relaxed structure and formation energy", "method": {"name": "r²SCAN", "program": "our DFT code", "known_error": "On magnetic metals in our tests, it missed measured formation enthalpies by 0.08 eV per atom and volumes by 2% on average. Its competing phases and elements may have used any of our builds. Put on one zero, their energies agreed within 0.13 meV per atom in nine of ten, but about one magnetic run in fifty ended in another state."}, "notes": ["A learned potential took the relaxation's first steps, and DFT finished it. No distortion of lower symmetry was looked for, except any that an order of spins or orbitals brings, so the crystal may be unstable against one.", "The values with spin–orbit coupling rest on a further run, with no atom moved and the spins started along c. All the others leave it out. In our tests on six compounds, our DFT code and VASP differed by 0.01 eV per atom on average in the coupling's effect on the formation energy.", "The hull is built from a list of measured and predicted phases of these elements, in the same method. Most of those were relaxed by a learned potential and then loosely by DFT, which in a few left the potential's cell as it was.", "In our tests the cohesive energies of 22 transition metals missed by 0.4 eV per atom on average, and a compound carries its elements' errors in proportion.", "The states at the Fermi level are averaged over about 0.1 eV.", "A label such as Mn1 counts that element's sites, in the structure's order.", "The formation energy is relative to antiferromagnetic bcc Cr, antiferromagnetic δ-Mn (lower in r²SCAN than its usual form) and fcc Pt.", "Our list of phases has no other structure of this formula, so none was compared.", "r²SCAN puts the magnetic metals Cr, Fe and Co too low in energy beside many of their compounds, so one that has been made can seem unstable, most of all where that element is among its competing phases. In our tests, the formation energies of CoSb, Co₂P, Zr₂Co, HfCo₂, FeGe, FeSi and Cr₃Si lay about 0.1 to 0.2 eV per atom above measured ones, but those of Pt's alloys with Cr or Fe (CrPt₃, FePt, FePt₃ and Fe₃Pt) lay about as far below.", "r²SCAN can give a metal moments that are too large, or that the real one lacks, and can choose the wrong order."], "values": {"formation_energy_eV_per_atom": -0.468, "energy_above_hull_meV_per_atom": 2, "cohesive_energy_eV_per_atom": 5.55, "band_gap_eV": 0.0, "states_at_fermi_level_per_eV_per_atom": 0.83, "unenhanced_sommerfeld_coefficient_mJ_per_K2_per_mol_of_atoms": 1.95, "density_g_per_cm3": 17.82, "volume_Å3_per_atom": 14.89, "magnetic_order": "ferromagnetic", "kind_of_order_is_decided_in_this_method": true, "net_moment_μB_per_formula_unit": 16.75, "formation_energy_with_spin_orbit_eV_per_atom": -0.448, "band_gap_with_spin_orbit_eV": 0.0, "states_at_fermi_level_with_spin_orbit_per_eV_per_atom": 0.83, "dimensions_of_bonding": 3, "is_polar": false, "nearest_neighbours_Å": {"Cr–Pt": 2.74, "Pt–Pt": 2.74, "Mn–Pt": 2.76}, "neighbours": {"Cr": "12 Pt (8 at 2.74 and 4 at 2.76 Å) [cuboctahedron]", "Mn1 and Mn2": "12 Pt at 2.76 to 2.78 Å [cuboctahedron]", "Pt1": "8 Pt at 2.74 Å and 4 Cr at 2.76 Å [cuboctahedron]", "Pt2, Pt3 and Pt5": "4 Mn at 2.76 Å and 8 Pt at 2.76 to 2.77 Å [cuboctahedron]", "Pt4": "2 Cr at 2.74 Å, 8 Pt (2 at 2.74, 4 at 2.76 and 2 at 2.77 Å) and 2 Mn at 2.78 Å [cuboctahedron]"}, "shortest_distances_of_other_pairs_Å": {"Cr–Mn": 3.9, "Mn–Mn": 3.91, "Cr–Cr": 3.91}, "lowest_mixture_of_other_formulas": [{"formula": "MnPt3", "space_group": "Pm-3m", "share_of_atoms": 0.75, "formation_energy_eV_per_atom": -0.515, "structure_is_from": "the Materials Project"}, {"formula": "CrPt3", "space_group": "Pm-3m", "share_of_atoms": 0.25, "formation_energy_eV_per_atom": -0.334, "structure_is_from": "the Materials Project"}], "energy_above_that_mixture_meV_per_atom": 2}, "structure": {"cell": {"a": 3.907, "c": 15.606}, "sites": [["Cr", "1a", 0, 0, 0], ["Mn", "1b", 0, 0, 0.5], ["Mn", "2g", 0, 0, 0.2498], ["Pt", "1c", 0.5, 0.5, 0], ["Pt", "1d", 0.5, 0.5, 0.5], ["Pt", "2h", 0.5, 0.5, 0.2493], ["Pt", "4i", 0, 0.5, 0.1234], ["Pt", "4i", 0, 0.5, 0.3747]], "relaxed_in": "r²SCAN", "before_relaxation": {"source": "a calculated one from the Alexandria database", "space_group": "P4/mmm", "cell": {"a": 3.925, "c": 15.718}, "sites": [["Cr", "1a", 0, 0, 0], ["Mn", "1b", 0, 0, 0.5], ["Mn", "2g", 0, 0, 0.2498], ["Pt", "1c", 0.5, 0.5, 0], ["Pt", "1d", 0.5, 0.5, 0.5], ["Pt", "2h", 0.5, 0.5, 0.2493], ["Pt", "4i", 0, 0.5, 0.1235], ["Pt", "4i", 0, 0.5, 0.3747]]}}, "notes_on_the_results": {"notes": ["The relaxed crystal is itself among the listed phases, one from Alexandria."]}, "run_times": {"relaxation_and_ground_state": ["The learned potential PET-OMat, first guess at the structure, which DFT may not use (16 atoms): 8 s on 4 vCPUs (AMD EPYC).", "Our DFT code, r²SCAN single point, 2 runs (16 atoms, spin-polarised): 15 s (32 k-points) and 33 s (200 k-points, light settings) on 4 vCPUs.", "Our DFT code, r²SCAN single point, 16 runs (spin-polarised): from 11 s (16 atoms, 243 k-points, light settings) to 46 s (32 atoms, 128 k-points, light settings) on 16 vCPUs (AMD EPYC), summing to 6.5 min.", "Our DFT code, r²SCAN relaxation, 4 runs (16 atoms, spin-polarised): from 21 s (196 k-points, 4 steps) to 56 s (864 k-points, 4 steps) on 16 vCPUs (AMD EPYC), summing to 2.5 min.", "Our DFT code, r²SCAN single point with band energies (16 atoms, 864 k-points, bands at 111 k-points, spin-polarised): 40 s on 16 vCPUs (AMD EPYC).", "Our DFT code, r²SCAN single point with density of states (16 atoms, 98 k-points, 784-point k-mesh for the density of states, spin-polarised): 23 s on 16 vCPUs (AMD EPYC).", "Our DFT code, r²SCAN+SOC single point with density of states (16 atoms, 98 k-points, 784-point k-mesh for the density of states): 63 s on 16 vCPUs (AMD EPYC).", "Together these used 3.0 vCPU-hours."]}}